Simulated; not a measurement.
{"formula": "CuInSe2", "space_group": "I-42d", "property": "surface energy and work function", "of": {"face": "(1 0 1)", "terminations": ["Cu, with Se at 0.65 Å beneath it as cut", "Se, with In at 0.80 Å beneath it as cut"]}, "method": {"name": "r²SCAN on a slab", "program": "dft", "known_error": "In our r²SCAN tests, work functions were 0.2 eV too low on average and up to 0.7 (37 faces of 16 crystals), and five elements' mean surface energies within 21% of measurement; compounds' are untested."}, "notes": ["The surface stress is rough: in our test on one face of a metal, it went from 0.8 to 1.9 N/m with the mesh and the thickness.", "The cut breaks 7.9 Cu–Se (2.42 Å) and 2.6 In–Se (2.62 Å) bonds per nm², for the two new faces together.", "The slab's two sides differ, so its energy and stress are their means, and any pair of numbers is in the order of the terminations.", "The slab is bare and stoichiometric. A learned potential (PET-OMat) chose its cut and starting positions, from which r²SCAN relaxed it, with its middle held. A reconstruction may have been missed, and no other thickness was tried.", "The remaining notes are on the crystal's structure and ground state.", "r²SCAN puts Cu's and Ag's filled d levels too high, so such a compound's gap is typically 0.6 to 1.1 eV too narrow, and can close."], "caution": "Some of these results are doubtful; see the notes after them.", "values": {"mean_surface_energy_J_per_m2": 0.44, "work_function_eV": null, "mean_tensile_surface_stress_averaged_over_directions_N_per_m": 0.1, "outer_atoms_move_out_from_slab_middle_A": [{"Cu": -1.01}, {"Se": -0.05}]}, "structure": {"cell": {"a": 5.803, "c": 11.672}, "sites": [["Cu", "4a", 0, 0, 0], ["In", "4b", 0, 0, 0.5], ["Se", "8d", 0.2203, 0.25, 0.125]], "relaxed_in": "r²SCAN", "starting_structure": "a measured one from the Crystallography Open Database", "slab": {"atoms": 24, "thickness_A": 15.6, "surface_cell": {"a": 5.8, "b": 7.13, "gamma": 114.0}}}, "measured": ["The measured ionisation energy is 5.65 eV, on the (011) face, by photoelectron spectroscopy, on a cleaved single crystal (quoted by Hinuma et al., Physical Review B, 2012).", "A measured value depends on the face, and on how clean and flat the surface was."], "ground_state": {"method": "r²SCAN", "program": "dft", "energy_above_hull_meV_per_atom": 0, "magnetic_order": "none"}, "notes_on_the_results": {"notes": ["The crystal has next to no gap, but the slab has one of 0.63 eV, and its Fermi level is taken at the middle of that. So its levels are unreliable, and aren't given as values.", "Relaxing moves Cu atoms by up to 1.2 Å, so the values are of a face that has rearranged, and may no longer end as it was cut."]}, "run_times": {"this_property": ["The learned potential PET-OMat, screening and relaxations of candidate slabs, 3 runs (at most 112 atoms): from 48 s (1 face) to 4.5 min (13 faces) on 16 vCPUs (AMD EPYC), summing to 6.4 min.", "r²SCAN relaxation in a fixed cell, 4 runs (cell with vacuum): from 4.8 min (24 atoms, 42 k-points, 6 steps) to 64 min (48 atoms, 25 k-points, 7 steps) on 16 vCPUs, summing to 86 min.", "r²SCAN single point, 5 runs: from 50 s (16 atoms, 588 k-points) to 6.4 min (48 atoms, 49 k-points, cell with vacuum) on 16 vCPUs, summing to 17 min.", "r²SCAN single point, 3 runs (8 atoms): from 59 s (1,024 k-points) to 2.7 min (1,040 k-points) on 4 vCPUs (AMD EPYC), summing to 5.2 min.", "r²SCAN single point with band energies, 4 runs (cell with vacuum): from 1.8 min (24 atoms, 64 k-points, bands at 20 k-points) to 11 min (48 atoms, 49 k-points, bands at 20 k-points) on 16 vCPUs (AMD EPYC), summing to 19 min.", "Together these used 34 vCPU-hours.", "These runs were for 4 cuts of its faces together."]}}